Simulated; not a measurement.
{"title": "The resistivity that dilute Br adds to Ta", "method": "Plane-wave PAW DFT in our DFT code, at 570 eV with a Fermi–Dirac smearing of 0.1 eV. In a small cell of 64 sites, r²SCAN relaxed each defect from one or more shaken starts with no symmetry, and the lowest end was searched for lower electronic and magnetic states in each functional but LAK, which is run without spin, and only where r²SCAN finds no moment. A moment that gains under 0.01 eV is dropped. That form, and up to two within 0.2 eV of it, were then relaxed with their symmetry held in a large cell of 216 sites at the crystal's own lattice, which chose between them. The resistivity is that of a lone defect in the infinite metal, to all orders in the large cell's self-consistent potential (on 4×4×4 k-points), and is averaged over its equivalent sites and orientations. One at.% is one defect for each 100 of the crystal's atoms. PBEsol, RPBE and LAK take the same structure, scaled to their own volume of the crystal. It's the cold, dilute limit, with no phonons, clusters or Kondo effect, and with no spin–orbit coupling unless that is named.", "our tests": "In our r²SCAN tests on about ten symmetric defects in six good metals, a denser mesh or a smearing of 0.04 eV changed the resistivity by at most 2%, and a cell of half the size by at most 4% (or 5% for one very weak scatterer). On 28 impurities' places, about twice as many fresh starts of the same kinds found nothing lower by more than about 0.01 eV, but other kinds of start often did. The functionals' spread is no bound on the error. Where H, B, C, N, O, F, P, S, Cl or Ar stands for a host atom, it was also searched from farther off that site. That found a lower form or pair at about one site in five, as their records say. Other guests had that search only in a few roomy hosts. About 600 of the searched sites also had a wider search in VASP, which led to a still lower form or pair at about 4% of them, so some of the rest probably have one too.", "lab check": "This method passed its lab check on elemental metals. The main method differed from the measured residual resistivities of 67 solutes and vacancies, in 12 elemental metals, by 30% on average, where our limit for passing is 35%. The 6 vacancies were off by a factor of 1.6 on average (5 too high), and the 12 solutes in cobalt by a factor of 1.6 on average (11 too low). The worst was a magnetic solute, too low by a factor of 4.9 in r²SCAN, but within a quarter in three other functionals. The main method differed from 6 less certain values, among them Ru's only two, by a factor of 2.3 on average. We found no measurement for Rh, Ir or a compound.", "host": {"formula": "Ta", "structure": "bcc", "space group": "Im-3m (229)", "a, b and c in r²SCAN, Å": [3.305, 3.305, 3.305]}, "defects": [{"defect": "Br on the Ta site", "the added resistivity in the dilute limit, in µΩ·cm per at.%, as a mean over directions": {"r²SCAN": 7.55, "PBEsol": 6.98, "RPBE": 7.53, "LAK": 8.76}, "the methods' range, as % of their mean": 23, "that resistivity from the small cell, in r²SCAN": {"relaxed": 7.43, "with the host's atoms left on their sites": 6.67, "relaxed, with spin–orbit coupling": 7.49}, "the relaxed defect, in r²SCAN": {"nearest atoms' distances from it, Å (and those of their sites in the perfect crystal)": ["4 Ta at 2.72 (2.64)", "1 Ta at 2.92 (2.88)", "4 Ta at 3.13 (3.13)", "4 Ta at 3.40 (3.33)"], "largest move of a host atom, Å": 0.1, "distance from the site's middle, Å": 0.43, "swelling of the crystal at a fixed number of sites, Å³, from the stress": 2.7, "Bader charge, e": -0.86}, "search": {"starts": 1}}], "series": ["The resistivity of Br in place of an atom in conductors for wiring", "The resistivity of foreign atoms on the Ta site of Ta"], "structures, in r²SCAN": {"crystal": {"primitive vectors, Å": [[-1.6527, 1.6527, 1.6527], [1.6527, -1.6527, 1.6527], [1.6527, 1.6527, -1.6527]], "atoms, Å": ["Ta 0 0 0"], "supercell, in primitive vectors": [[6, 0, 0], [0, 6, 0], [0, 0, 6]]}, "Br on the Ta site": {"place in the crystal, Å": [0.0, 0.0, 0.0], "nearest atoms, from there": ["Br 0 0 0.427", "Ta 1.641 1.641 -1.673", "Ta -1.641 1.641 -1.673", "Ta 1.641 -1.641 -1.673", "Ta -1.641 -1.641 -1.673", "Ta -1.706 -1.706 1.685", "Ta 1.706 -1.706 1.685", "Ta -1.706 1.706 1.685", "Ta 1.706 1.706 1.685", "Ta 0 0 3.348", "Ta 3.37 0 -0.001", "Ta -3.37 0 -0.001", "Ta 0 3.37 -0.001", "Ta 0 -3.37 -0.001", "Ta 0 0 -3.404", "Ta 0 3.286 -3.295", "Ta 0 -3.286 -3.295", "Ta 3.286 0 -3.295", "Ta -3.286 0 -3.295", "Ta 3.294 3.294 0", "Ta -3.294 3.294 0", "Ta 3.294 -3.294 0", "Ta -3.294 -3.294 0", "Ta 0 -3.309 3.302", "Ta -3.309 0 3.302", "Ta 3.309 0 3.302", "Ta 0 3.309 3.302"]}}, "run_times": ["r²SCAN relaxation of the perfect crystal in our DFT code (1 atoms): 8 s on 8 vCPUs (AMD EPYC).", "r²SCAN relaxations from several starts, without symmetry, in our DFT code (64 atoms): 1,610 s on 16 vCPUs (Intel Xeon 6975P-C).", "r²SCAN search for lower electronic states in our DFT code (64 atoms): 1,649 s on 16 vCPUs (Intel Xeon 6975P-C).", "PBEsol stresses of the perfect crystal, for its volume, in our DFT code (1 atoms): 8 s on 8 vCPUs (AMD EPYC).", "PBEsol search for lower electronic states in our DFT code (64 atoms): 876 s on 16 vCPUs (AMD EPYC 9755).", "RPBE stresses of the perfect crystal, for its volume, in our DFT code (1 atoms): 8 s on 8 vCPUs (AMD EPYC).", "RPBE search for lower electronic states in our DFT code (64 atoms): 812 s on 16 vCPUs (Intel Xeon 6975P-C).", "r²SCAN relaxation in our DFT code, in which at least one calculation stopped for want of memory: 182 s on 16 vCPUs (Intel Xeon 6975P-C).", "r²SCAN relaxation in our DFT code (216 atoms): 1,500 s on 32 vCPUs (Intel Xeon).", "r²SCAN residual resistivity in our DFT code, in which at least one calculation stopped for want of memory: 7 s on 16 vCPUs (AMD EPYC 9755).", "r²SCAN residual resistivity in our DFT code (216 atoms): 63 s on one H100.", "PBEsol residual resistivity in our DFT code, in which at least one calculation stopped for want of memory: 3 s on 16 vCPUs (Intel Xeon 6975P-C).", "PBEsol residual resistivity in our DFT code (216 atoms): 53 s on one H100.", "RPBE residual resistivity in our DFT code, in which at least one calculation stopped for want of memory: 4 s on 16 vCPUs (Intel Xeon Platinum 8488C).", "RPBE residual resistivity in our DFT code (216 atoms): 59 s on one H100.", "LAK stresses of the perfect crystal, for its volume, in our DFT code (1 atoms): 8 s on 8 vCPUs (AMD EPYC).", "LAK residual resistivity in our DFT code, in which at least one calculation stopped for want of memory: 4 s on 16 vCPUs (AMD EPYC 9755).", "LAK residual resistivity in our DFT code (216 atoms): 73 s on one H100.", "r²SCAN residual resistivity in our DFT code, 2 runs (64 atoms): 266 to 301 s each on 16 vCPUs (AMD EPYC 9755, Intel Xeon 6975P-C).", "r²SCAN+SOC residual resistivity in our DFT code, in which at least one calculation stopped for want of memory: 98 s on 16 vCPUs (AMD EPYC 9R45).", "r²SCAN+SOC residual resistivity in our DFT code (64 atoms): 798 s on 32 vCPUs (AMD EPYC).", "r²SCAN single point on the perfect supercell in our DFT code, 2 runs (64 to 216 atoms): 75 to 311 s each on 16 vCPUs (Intel Xeon, Intel Xeon 6975P-C).", "PBEsol single point on the perfect supercell in our DFT code (216 atoms): 241 s on 16 vCPUs (Intel Xeon 6975P-C).", "RPBE single point on the perfect supercell in our DFT code (216 atoms): 141 s on 16 vCPUs (AMD EPYC).", "r²SCAN stresses of the perfect crystal, for its volume, in our DFT code (1 atoms): 9 s on 8 vCPUs (AMD EPYC)."]}